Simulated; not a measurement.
{"formula": "FrRbH2", "space_group": "P4/mmm", "property": "relaxed structure and formation energy", "method": {"name": "r²SCAN+rVV10", "program": "dft", "known_error": "On compounds with a large volume per atom in our tests, it missed measured formation enthalpies by 0.06 eV per atom and volumes by 1.7% on average."}, "notes": ["A learned potential took the relaxation's first steps, and DFT finished it. No distortion of lower symmetry was looked for, except any that an order of spins or orbitals brings, so the crystal may be unstable against one.", "The values with spin–orbit coupling rest on a further run, with no atom moved. All the others leave it out.", "The hull is built from a list of measured and predicted phases of these elements, in the same method. Most of those were relaxed by a learned potential and then loosely by DFT, which in a few left the potential's cell as it was.", "The formation energy leaves out zero-point energy, which matters with so much hydrogen.", "A label such as H1 counts that element's sites, in the structure's order.", "The formation energy is relative to bcc Fr (a calculated form, as the solid has never been made), bcc Rb and H₂ molecules.", "Our list of phases has no other structure of this formula, so none was compared.", "Nearly all the compounds of Fr from which the hull is built are copies of like elements' compounds, so a missing competing phase is likelier than usual.", "Francium has no stable isotope, so this crystal is radioactive.", "The gap in r²SCAN+rVV10 is typically 20 to 30% too narrow, by our tests."], "structure": {"cell": {"a": 4.395, "c": 6.248}, "sites": [["Fr", "1a", 0, 0, 0], ["Rb", "1d", 0.5, 0.5, 0.5], ["H", "1b", 0, 0, 0.5], ["H", "1c", 0.5, 0.5, 0]], "relaxed_in": "r²SCAN+rVV10", "before_relaxation": {"source": "a guess, made by putting other elements into another crystal's structure, with its cell estimated from like compounds, by learned potentials and a fit to DFT's volumes", "space_group": "P4/mmm", "cell": {"a": 4.424, "c": 6.272}, "sites": [["Fr", "1a", 0, 0, 0], ["Rb", "1d", 0.5, 0.5, 0.5], ["H", "1b", 0, 0, 0.5], ["H", "1c", 0.5, 0.5, 0]]}}, "values": {"formation_energy_eV_per_atom": -0.228, "energy_above_hull_meV_per_atom": 25, "band_gap_eV": 2.14, "gap_is_direct": true, "least_direct_gap_eV": 2.14, "density_g_per_cm3": 4.27, "volume_Å3_per_atom": 30.18, "magnetic_order": "none", "formation_energy_with_spin_orbit_eV_per_atom": -0.232, "band_gap_with_spin_orbit_eV": 2.08, "least_direct_gap_with_spin_orbit_eV": 2.08, "dimensions_of_bonding": 3, "is_polar": false, "nearest_neighbours_Å": {"Fr–H": 3.11, "Rb–H": 3.11}, "neighbours": {"Fr": "6 H (4 at 3.11 and 2 at 3.12 Å) [FrH₆ octahedron]", "Rb": "6 H (4 at 3.11 and 2 at 3.12 Å) [RbH₆ octahedron]", "H1": "4 Rb at 3.11 Å and 2 Fr at 3.12 Å", "H2": "4 Fr at 3.11 Å and 2 Rb at 3.12 Å"}, "lowest_mixture_of_other_formulas": [{"formula": "FrH", "space_group": "Fm-3m", "share_of_atoms": 0.5, "formation_energy_eV_per_atom": -0.226, "structure_is_by_analogy": true}, {"formula": "RbH", "space_group": "Fm-3m", "share_of_atoms": 0.5, "formation_energy_eV_per_atom": -0.279, "structure_is_from": "the Materials Project"}], "energy_above_that_mixture_meV_per_atom": 25}, "notes_on_the_results": {"notes": ["The relaxed crystal is itself among the listed phases, one built by analogy with a form of CsRbH₂.", "No moments survive from a start with parallel spins.", "The band gap is direct, at R."]}, "run_times": {"relaxation_and_ground_state": ["The learned potential PET-MAD, first guess at the structure, which DFT may not use (4 atoms): 11 s on 4 vCPUs (AMD EPYC).", "r²SCAN+rVV10 single point, 3 runs (4 atoms): from 6 s (64 k-points) to 9 s (294 k-points) on 4 vCPUs, summing to 23 s.", "r²SCAN+rVV10 relaxation (4 atoms, 72 k-points, 5 steps): 12 s on 4 vCPUs (AMD EPYC).", "r²SCAN+rVV10 single point with band energies, 3 runs (4 atoms, 72 k-points): from 3 s (bands at 12 k-points) to 4 s (bands at 79 k-points) on 4 vCPUs (AMD EPYC), summing to 10 s.", "r²SCAN+rVV10+SOC single point with band energies (4 atoms, 64 k-points, bands at 9 k-points): 17 s on 4 vCPUs (Intel Xeon).", "Together these used 4.9 vCPU-minutes."]}}